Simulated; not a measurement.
{"reaction": "Hf(MeCp)I3 → Hf(MeCp)I2 + I", "what": "Loss of I from triiodo(methylcyclopentadienyl)hafnium as a radical, in the gas", "ligands": {"MeCp": "methylcyclopentadienyl"}, "about": "Each species is calculated as one uncharged molecule in vacuum, in its lowest form found, whatever its form in a real solid, liquid or vapour. Molecules are chosen to fill series, and some have never been made.", "series": ["Loss of I from M(MeCp)I3 as a radical, in the gas", "Loss of X from Hf(MeCp)X3 as a radical, in the gas", "Loss of I from HfI3Z as a radical, in the gas"], "method": {"program": "The DFT code, in Gaussian basis sets, with all electrons and scalar relativity (X2C).", "structures": "Shapes, conformers and spins were searched with the learned potential OrbMol-v2. The lowest few of each spin were then relaxed in PBE0-D3(BJ), which also gave the harmonic vibrations. That used x2c-TZVPPall on C and H, and the energies' basis on other atoms.", "energies": "Single points on those structures, each with a search for lower electronic states, in x2c-TZVPPall (quadruple zeta from K on) with added diffuse functions, and with no counterpoise correction. Open shells are unrestricted, and so is a singlet where that lowers it. Each species has the spin that is lowest in ωB97M-V, which is the main method. ωB97M(2) is a double hybrid. Its second-order term can fail badly for a partly filled d shell, above all in the first row.", "CCSD(T)": "On restricted Hartree–Fock orbitals, in x2c-TZVPPall, plus MP2's change on going to x2c-QZVPPall with added diffuse functions. Hf to Hg instead have cc-pwCVTZ-PP and cc-pwCVQZ-PP, with core potentials. The valence is correlated, with any shells just under it, and the rest is frozen. It isn't extrapolated to a complete basis.", "thermal_terms": "An ideal gas at 1 bar, of rigid rotors with PBE0-D3(BJ)'s unscaled harmonic vibrations. The entropy of modes under about 100 cm⁻¹ is damped by Grimme's formula. Only one conformer counts, so entropies and free energies of floppy molecules are rough. All the methods share these terms, and the spin–orbit shift.", "charges_and_bond_orders": "Intrinsic charges and spin populations come from the DFT code's own form of intrinsic atomic orbitals, and bond orders are Wiberg–Mayer indices in similar orbitals.", "spin_orbit_coupling": "Its shift is that of self-consistent two-component PBE0, in a triple-zeta basis with spin–orbit core potentials on heavy atoms. A light degenerate radical has its first-order lowering instead, and a free F, Cl or Br atom has its hydride's shift plus that lowering (an atom's from the DFT code's built-in PBE atom)."}, "check_against_measurements": "This reaction counts as unchecked, as the check had too few cases like it. On 30 measured transition metals' bond enthalpies (nearly all to F, Cl or methyl, and none of them to Zr or Hf), ωB97M-V is off by a mean of 18 kJ/mol (4.8%), and passes the marks that were set beforehand.", "check_of_the_search": "Of 139 random reactions that were searched again, with 2.5 times the effort and other random starts, 0 of 263 species and 2 of 32 saddles came out over 4 kJ/mol lower. The largest fall in a barrier was 41 kJ/mol (13%). The reaction enthalpies moved by a mean of 0.1 kJ/mol (0.04%). That leaves out 1 whose repeat hadn't ended.", "products_less_reactants": {"enthalpy_at_298_K_kJ_per_mol": {"ωB97M-V": 325.7, "PBE0-D3(BJ)": 337.9, "r²SCAN-D4": 331.0, "ωB97M(2)": 346.2, "CCSD(T)": 344.3}, "agreement": "The 5 values agree on its sign. They span 20 kJ/mol, or 6% of ωB97M-V's.", "its_parts_kJ_per_mol": {"ωB97M-V electronic energy": 360.3, "spin–orbit shift": -31.6, "PBE0-D3(BJ) zero-point energy": -3.7, "heating to 298 K": 0.8}, "PBE0-D3(BJ)_entropy_at_298_K_J_per_mol_K": 149, "ωB97M-V_Gibbs_energy_at_1_bar_kJ_per_mol": {"298 K": 281, "500 K": 250, "700 K": 219}, "D3(BJ)_dispersion's_part_of_PBE0's_value_kJ_per_mol": 19.0}, "the_broken_bond_in_PBE0-D3(BJ)": {"ligand": "I", "distances_Å": {"Hf–I": 2.713}, "bond_order": 1.07, "relaxed_force_constant_N_per_m": 152, "ligand's_intrinsic_charge_e": -0.26, "ligand's_Bader_charge_e": -0.56, "electronic_energy_to_part_the_unrelaxed_fragments_kJ_per_mol": 404, "their_relaxation_afterwards_kJ_per_mol": {"the rest": -33, "the ligand": 0}}, "ceilings_on_the_rate": {"method": "A rough ceiling, as no path was searched: the equilibrium constant, times the rate at which the two products would rejoin if every collision of hard spheres 5 Å across did so, and at most kT/h. A barrier to rejoining, a change of spin or the need to line up makes the real rate lower, perhaps by powers of ten. It's the forward rate alone, in the high-pressure limit, so a small molecule at a reactor's pressure can be far slower, and a surface far faster. The rates aren't checked against measurements, and an error of 10 kJ/mol changes one 8-fold at 300 °C. The methods share their entropies, whose error can be tenfold too, and isn't in the spread.", "200 °C": {"log10_of_the_rate_per_s": {"ωB97M-V": -18.5, "PBE0-D3(BJ)": -19.8, "r²SCAN-D4": -19.1, "ωB97M(2)": -20.7, "CCSD(T)": -20.5}, "spread_across_methods_in_powers_of_ten": 2.3, "in_ωB97M-V": {"set_by": "the products' parting", "ΔH_kJ_per_mol": 325, "log10_of_the_prefactor_of_exp(−ΔH/RT)_per_s": 17.4}}, "300 °C": {"log10_of_the_rate_per_s": {"ωB97M-V": -12.2, "PBE0-D3(BJ)": -13.3, "r²SCAN-D4": -12.7, "ωB97M(2)": -14.1, "CCSD(T)": -13.9}, "spread_across_methods_in_powers_of_ten": 1.9, "in_ωB97M-V": {"set_by": "the products' parting", "ΔH_kJ_per_mol": 325, "log10_of_the_prefactor_of_exp(−ΔH/RT)_per_s": 17.4}}, "400 °C": {"log10_of_the_rate_per_s": {"ωB97M-V": -7.8, "PBE0-D3(BJ)": -8.8, "r²SCAN-D4": -8.2, "ωB97M(2)": -9.4, "CCSD(T)": -9.2}, "spread_across_methods_in_powers_of_ten": 1.6, "in_ωB97M-V": {"set_by": "the products' parting", "ΔH_kJ_per_mol": 325, "log10_of_the_prefactor_of_exp(−ΔH/RT)_per_s": 17.4}}}, "species": [{"species": "Hf(MeCp)I3", "name": "triiodo(methylcyclopentadienyl)hafnium", "formula": "C6H7HfI3", "spin": "singlet", "starts_relaxed": {"by the learned potential": 24, "by DFT, until clearly higher": 3}, "in_PBE0-D3(BJ)": {"bonds_to_the_centre": [{"ligand": "MeCp", "count": 1, "binds": "by 5 of its 5 possible donor atoms", "distances_Å": {"Hf–C": [2.453, 2.453, 2.464, 2.465, 2.478]}, "sum_of_those_bonds'_orders": 1.35, "ligand's_intrinsic_charge_e": -0.15}, {"ligand": "I", "count": 3, "distances_Å": {"Hf–I": 2.713}, "bond_order": 1.07, "relaxed_force_constant_N_per_m": 152, "ligand's_intrinsic_charge_e": -0.26}], "angles_degrees": {"I–Hf–I": [104, 105], "I–Hf–MeCp": [114]}, "centre's_charge_e": {"intrinsic": 0.93, "Bader": 2.09}, "dipole_moment_D": 4.36, "highest_filled_level_eV": -7.18, "orbital_gap_eV": 5.01, "zero_point_energy_kJ_per_mol": 300.4, "entropy_at_298_K_J_per_mol_K": 508, "strongest_harmonic_infrared_bands_[cm⁻¹,km/mol]": [[191, 28], [200, 26], [842, 102], [905, 27], [3052, 16]], "atoms_Å": "Hf 0.000 0.000 0.000; C -2.406 -0.139 -0.515; C -1.921 0.998 -1.206; C -2.314 2.416 -0.968; C -1.010 0.530 -2.185; C -0.931 -0.876 -2.093; C -1.798 -1.291 -1.057; H -3.110 -0.119 0.301; H -3.177 2.675 -1.586; H -2.588 2.579 0.075; H -1.503 3.099 -1.220; H -0.456 1.151 -2.870; H -0.301 -1.520 -2.686; H -1.944 -2.307 -0.723; I -0.807 0.666 2.503; I 1.816 1.915 -0.629; I 1.445 -2.269 0.298"}}, {"species": "Hf(MeCp)I2", "name": "diiodo(methylcyclopentadienyl)hafnium", "formula": "C6H7HfI2", "spin": "doublet", "⟨S²⟩_in_ωB97M-V": 0.752, "starts_relaxed": {"by the learned potential": 24, "by DFT, until clearly higher": 2}, "in_PBE0-D3(BJ)": {"bonds_to_the_centre": [{"ligand": "MeCp", "count": 1, "binds": "by 5 of its 5 possible donor atoms", "distances_Å": {"Hf–C": [2.4, 2.404, 2.422, 2.464, 2.494]}, "sum_of_those_bonds'_orders": 1.46, "ligand's_intrinsic_charge_e": -0.23}, {"ligand": "I", "count": 2, "distances_Å": {"Hf–I": 2.712}, "bond_order": 1.04, "relaxed_force_constant_N_per_m": 150, "ligand's_intrinsic_charge_e": -0.31}], "angles_degrees": {"I–Hf–I": [117], "I–Hf–MeCp": [119, 124]}, "centre's_charge_e": {"intrinsic": 0.83, "Bader": 1.74}, "centre's_intrinsic_spin_population": 0.99, "dipole_moment_D": 3.74, "highest_filled_level_eV": -5.16, "orbital_gap_eV": 3.07, "zero_point_energy_kJ_per_mol": 296.7, "entropy_at_298_K_J_per_mol_K": 476, "strongest_harmonic_infrared_bands_[cm⁻¹,km/mol]": [[203, 30], [811, 63], [906, 18], [1051, 21], [3052, 17]], "atoms_Å": "Hf 0.000 0.000 0.000; C 1.871 1.600 -0.108; C 1.806 1.192 1.239; C 1.538 2.064 2.417; C 2.053 -0.204 1.269; C 2.313 -0.640 -0.055; C 2.171 0.475 -0.918; H 1.681 2.601 -0.464; H 0.993 1.527 3.195; H 0.952 2.939 2.137; H 2.480 2.410 2.850; H 2.083 -0.815 2.159; H 2.534 -1.652 -0.357; H 2.313 0.480 -1.988; I -1.864 1.946 0.306; I -0.894 -2.462 -0.677"}}, {"species": "I", "name": "iodine atom", "formula": "I", "smiles": "[I]", "spin": "doublet", "⟨S²⟩_in_ωB97M-V": 0.753}], "run_times": ["search over shapes, conformers and spins, with the learned potential OrbMol-v2, 2 runs (16 to 17 atoms): 49 to 62 s each on 4 vCPUs (AMD EPYC).", "PBE0-D3(BJ) relaxations and vibrations, in the DFT code (17 atoms): 702 s on 16 vCPUs (AMD EPYC).", "single points in four functionals, with PBE0's charges and bond orders, in the DFT code (17 atoms): 220 s on 16 vCPUs (AMD EPYC).", "PBE0-D3(BJ) relaxations and vibrations, in the DFT code (16 atoms): 4,982 s on 8 vCPUs (Intel Xeon).", "single points in four functionals, with PBE0's charges and bond orders, in the DFT code (16 atoms): 631 s on 8 vCPUs (AMD EPYC).", "PBE0-D3(BJ) relaxations and vibrations, in the DFT code (1 atoms): 6 s on 4 vCPUs (AMD EPYC).", "single points in four functionals, with PBE0's charges and bond orders, in the DFT code (1 atoms): 7 s on 4 vCPUs (AMD EPYC).", "PBE0 single points without and with spin–orbit coupling, in the DFT code, 2 runs (16 to 17 atoms): 51 to 153 s each on 8 vCPUs (AMD EPYC).", "CCSD(T) in a triple-zeta basis, and MP2 in a quadruple-zeta one, in the DFT code, 2 runs (16 to 17 atoms): 50 to 127 s each on one H200.", "PBE0 single points without and with spin–orbit coupling, in the DFT code (1 atoms): 4 s on 4 vCPUs (AMD EPYC).", "CCSD(T) in a triple-zeta basis, and MP2 in a quadruple-zeta one, in the DFT code (1 atoms): 5 s on 4 vCPUs (AMD EPYC).", "PBE0-D3(BJ) single points of the two unrelaxed fragments, in the DFT code (16 atoms): 52 s on 8 vCPUs (AMD EPYC)."]}